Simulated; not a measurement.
{"formula": "YCo3", "space_group": "R-3m", "property": "surface energy and work function", "of": {"face": "(1 0 -1 1)", "termination": "half a plane of Y, with Co at 0.40 Å beneath it as cut"}, "method": {"name": "r²SCAN on a slab", "program": "dft", "known_error": "In our r²SCAN tests on four faces of Fe and Ni, work functions were 0.25 to 1.0 eV too low, and Fe's mean surface energy matched measurement; other magnets' are untested."}, "notes": ["The slab was started in the crystal's magnetic order, and no other was tried at the face.", "The surface stress is rough: in our test on one face of a metal, it went from 0.8 to 1.9 N/m with the mesh and the thickness.", "The moments are sizes, for each element's outermost atoms, however deep those lie. Each is within a sphere whose radius is about 0.4 of its atom's shortest bond, so a change in that bond at the face changes the value by that alone.", "The cut leaves half of one plane on each side, and a face that ends in a whole plane can have very different values.", "The slab is bare and stoichiometric. A learned potential (PET-OMat) chose its cut and starting positions, from which r²SCAN relaxed it. A reconstruction may have been missed, and no other thickness was tried.", "The remaining notes are on the crystal's structure and ground state.", "r²SCAN puts the magnetic metals Cr, Fe and Co too low in energy beside many of their compounds, so one that has been made can seem unstable, most of all where that element is among its competing phases.", "r²SCAN can give a metal moments that are too large, or that the real one lacks, and can choose the wrong order."], "values": {"surface_energy_J_per_m2": 1.6, "work_function_eV": 2.87, "tensile_surface_stress_averaged_over_directions_N_per_m": 2.6, "outer_atoms_move_out_from_slab_middle_A": {"Y": -0.35}, "moment_within_spheres_of_topmost_atoms_μB": {"Co": 1.92, "Y": 0.23}, "their_moment_within_spheres_in_the_crystal_μB": {"Co": 1.68, "Y": 0.27}}, "structure": {"cell": {"a": 5.036, "c": 24.078}, "sites": [["Y", "3a", 0, 0, 0], ["Y", "6c", 0, 0, 0.142], ["Co", "3b", 0, 0, 0.5], ["Co", "6c", 0, 0, 0.3276], ["Co", "18h", 0.1737, 0.8263, 0.2531]], "relaxed_in": "r²SCAN", "starting_structure": "a measured one from the Crystallography Open Database", "slab": {"atoms": 72, "thickness_A": 12.9, "surface_cell": {"a": 8.54, "b": 10.07, "gamma": 72.8}}}, "ground_state": {"method": "r²SCAN", "program": "dft", "energy_above_hull_meV_per_atom": 42, "magnetic_order": "ferromagnetic"}, "notes_on_the_results": {"notes": ["The cut breaks 41.4 Y–Co (2.91 to 3.17 Å), 17.0 Co–Co (2.35 to 2.92 Å) and 7.3 Y–Y (3.14 to 3.42 Å) bonds per nm², for the two new faces together.", "Another cut of this face gives 1.63 J/m², as the mean of its two sides."]}, "run_times": {"this_property": ["The learned potential PET-OMat, first guess at the structure, which DFT may not use (12 atoms): 12 s on 4 vCPUs (Intel Xeon).", "The learned potential PET-OMat, screening and relaxations of candidate slabs, 3 runs (at most 96 atoms): from 65 s (1 face) to 4.9 min (12 faces) on 16 vCPUs (AMD EPYC), summing to 7.2 min.", "r²SCAN relaxation in a fixed cell (24 atoms, 64 k-points, spin-polarised, cell with vacuum, 5 steps): 2.1 min on 4 vCPUs (AMD EPYC 9R45).", "r²SCAN relaxation in a fixed cell, 2 runs (spin-polarised, cell with vacuum): 9.6 min (36 atoms, 64 k-points, 9 steps) and 14 min (48 atoms, 40 k-points, 12 steps) on 16 vCPUs.", "r²SCAN relaxation in a fixed cell, 2 runs (spin-polarised, cell with vacuum): 10 s (36 atoms, 40 k-points, 10 steps) and 18 s (72 atoms, 20 k-points, 7 steps) on one H100 GPU.", "r²SCAN single point, 3 runs (spin-polarised): from 3.6 min (24 atoms, 121 k-points, cell with vacuum) to 23 min (12 atoms, 1,232 k-points) on 4 vCPUs, summing to 32 min.", "r²SCAN single point, 6 runs (spin-polarised): from 1.9 min (36 atoms, 77 k-points, cell with vacuum) to 8.3 min (12 atoms, 1,936 k-points) on 16 vCPUs, summing to 29 min.", "r²SCAN single point (24 atoms, 693 k-points, spin-polarised): 21 s on one H100 GPU.", "Together these used 18 vCPU-hours and 49 s of an H100.", "These runs were for 5 cuts of its faces together."]}}